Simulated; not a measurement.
{"material": "NiSb₂ on diamond(001)", "family": "contacts to diamond", "design": {"semiconductor": "diamond", "face": "(001)", "contact": "NiSb2", "termination": null}, "name": "NiSb₂ on diamond(001)", "semiconductor": "diamond", "semiconductor_face": "(001)", "contact": "NiSb2", "contact_structure": "relaxed from COD 9012553", "contact_space_group": "Pnnm", "spin": "none, so any magnetic order is left out", "terminating_element": null, "segregated_element": null, "method": "Periodic cells of alternating semiconductor and contact, each with two interfaces and its own orientation of the contact, which takes the strain. The learned potential PET-MAD chose each cell's endings and arrangement. Our DFT code then relaxed all but the semiconductor's middle in r²SCAN (PAW, 480 eV). A barrier joins r²SCAN's Fermi level to the bulk's HSE06 band edges through the electrostatic potential in that middle, with spin–orbit coupling in the valence edge. It and the interface energy are means of the cell's two interfaces. The interface energy is against the bulk semiconductor and the strained contact, whose strain energy is the learned potential's, at the chemical potentials given, which are in the middle of any range that is left free, and against the pure element for any added atoms. That with no reservoir has each cell at the potentials that favour it least, of those that the two crystals allow. A relaxation has settled once its forces are under 0.12 eV/Å and the next step promises under 0.03 eV, or once they are under 0.35 eV/Å and two steps have gained under 0.03 eV.", "check_against_measurements": {"summary": "This method failed its comparison with measurements on such contacts. Against published hole barriers of 38 contacts on bare or terminated diamond, it was 0.62 eV off (root mean square), and 0.31 eV too high on average. The difference between two contacts or terminations was 0.66 eV off, which ties with the 0.67 eV of predicting none. Compounds and interface energies are unchecked. That comparison came before terminated faces were made to keep their order, and a rerun of most of those cases was no better. The calculated gap is 5.30 eV, against a measured 5.47 (as quoted by Baumann and Nemanich, Journal of Applied Physics 83, 2072, 1998). So these values are this method's, and aren't known to be a real contact's.", "properties": {}}, "notes": ["every interface is clean and at 0 K; the search lets the outer 3 to 4 Å of each crystal mix, which for a reactive metal can take up most or all of the contact, as that may be only 11 Å thick", "the search is short and can miss the lowest arrangement, and the barriers have no image lowering or band bending", "the k-mesh is shifted to leave out the zone's centre, so states at a band's very edge aren't sampled; a negative barrier means that the Fermi level lies in the band, and its size is rough", "VASP supplied the band edges' small steps from the k-mesh to the true extrema, and the spin–orbit shift"], "electron_barrier_eV": 4.42, "hole_barrier_eV": 0.88, "hse06_band_gap_eV": 5.3, "interface_energy_J_per_m2": 4.37, "interface_energy_with_no_reservoir_J_per_m2": 4.55, "values_are": "means over the cells", "cells_without_a_result": 0, "barrier_standard_error_eV": 0.11, "barrier_standard_error_is": "from the difference between a cell's two interfaces", "chemical_potentials_against_the_elements_eV": {"C": 0.0, "Ni": -0.29, "Sb": -0.15}, "cells": [{"contact_face": "(011)", "contact_strains_percent": [2.0, -3.0], "area_angstrom2": 38.0, "formula": "C114Ni11Sb16", "electron_barrier_eV": 4.42, "hole_barrier_eV": 0.88, "interface_energy_J_per_m2": 4.2, "rough_electron_barriers_at_the_semiconductors_upper_and_lower_faces_from_the_field_in_its_middle_eV": [4.26, 4.57], "k_mesh": [6, 4, 1], "largest_force_eV_per_angstrom": 0.289, "relaxation_settled": true, "thickest_mixed_layer_angstrom": 0.0, "contact_atoms": 27, "contact_atoms_over_3.6_angstrom_from_the_semiconductors": 15, "structure_from_the_learned_potential": {"lattice_angstrom": [[5.035, 0.0, 0.0], [0.0, 7.553, 0.0], [-0.927, -3.055, 31.286]], "species": ["Ni", "Ni", "Sb", "Sb", "Sb", "Sb", "Ni", "Ni", "C", "C", "C", "C", "C", "C", "C", "C", "C", "C", "C", "C", "C", "C", "C", "C", "C", "C", "C", "C", "C", "C", "C", "C", "C", "C", "C", "C", "C", "C", "C", "C", "C", "C", "C", "C", "C", "C", "C", "C", "C", "C", "C", "C", "C", "C", "C", "C", "C", "C", "C", "C", "C", "C", "C", "C", "C", "C", "C", "C", "C", "C", "C", "C", "C", "C", "C", "C", "C", "C", "C", "C", "C", "C", "C", "C", "C", "C", "C", "C", "C", "C", "C", "C", "C", "C", "C", "C", "C", "C", "C", "C", "C", "C", "C", "C", "C", "C", "C", "C", "C", "C", "C", "C", "C", "C", "C", "C", "C", "C", "C", "C", "C", "C", "Ni", "Ni", "Ni", "Sb", "Sb", "Sb", "Sb", "Ni", "Ni", "Sb", "Sb", "Sb", "Sb", "Ni", "Ni", "Sb", "Sb", "Sb", "Sb"], "cartesian_positions_angstrom": [[2.619, 6.938, -11.986], [4.979, 3.048, -11.978], [1.166, 5.071, -11.288], [1.34, 1.268, -10.896], [3.757, 3.338, -9.573], [3.797, 6.731, -9.574], [1.286, 3.366, -9.484], [1.235, 6.742, -9.478], [1.261, 5.052, -8.165], [3.77, 5.052, -8.108], [1.263, 2.099, -7.916], [1.26, 0.43, -7.917], [3.772, 0.477, -7.851], [3.78, 2.049, -7.857], [2.506, 5.042, -7.269], [0.006, 5.035, -7.268], [2.509, 2.417, -7.075], [2.502, 0.113, -7.073], [0.013, 2.408, -7.073], [0.013, 0.113, -7.077], [2.511, 6.316, -6.3], [5.037, 3.756, -6.29], [2.515, 3.766, -6.299], [0.005, 6.32, -6.296], [2.511, 1.264, -6.099], [0.004, 1.257, -6.091], [1.26, 3.784, -5.378], [3.771, 3.777, -5.381], [3.776, 6.306, -5.384], [1.261, 6.295, -5.377], [3.775, 1.262, -5.262], [1.258, 1.259, -5.258], [1.259, 5.037, -4.477], [3.779, 5.041, -4.487], [3.778, 2.531, -4.437], [1.257, 7.542, -4.435], [3.776, 7.548, -4.434], [1.26, 2.537, -4.437], [2.518, 0.0, -3.561], [2.518, 2.518, -3.561], [2.518, 5.036, -3.561], [0.0, 0.0, -3.561], [0.0, 2.518, -3.561], [0.0, 5.036, -3.561], [2.518, 1.259, -2.67], [2.518, 3.777, -2.67], [2.518, 6.294, -2.67], [0.0, 1.259, -2.67], [0.0, 3.777, -2.67], [5.036, 6.294, -2.67], [3.777, 6.294, -1.78], [3.777, 1.259, -1.78], [3.777, 3.777, -1.78], [1.259, 6.294, -1.78], [1.259, 1.259, -1.78], [1.259, 3.777, -1.78], [3.777, 7.553, -0.89], [3.777, 2.518, -0.89], [3.777, 5.036, -0.89], [1.259, 7.553, -0.89], [1.259, 2.518, -0.89], [1.259, 5.036, -0.89], [0.0, 5.036, 0.0], [0.0, 0.0, 0.0], [0.0, 2.518, 0.0], [2.518, 5.036, 0.0], [2.518, 0.0, 0.0], [2.518, 2.518, 0.0], [0.0, 6.294, 0.89], [0.0, 1.259, 0.89], [0.0, 3.777, 0.89], [2.518, 6.294, 0.89], [2.518, 1.259, 0.89], [2.518, 3.777, 0.89], [1.259, 3.777, 1.78], [1.259, 6.294, 1.78], [1.259, 1.259, 1.78], [3.777, 3.777, 1.78], [3.777, 6.294, 1.78], [3.777, 1.259, 1.78], [1.259, 5.036, 2.67], [1.259, 7.553, 2.67], [1.259, 2.518, 2.67], [3.777, 5.036, 2.67], [3.777, 7.553, 2.67], [3.777, 2.518, 2.67], [2.518, 2.518, 3.561], [2.518, 5.036, 3.561], [2.518, 0.0, 3.561], [5.036, 2.518, 3.561], [5.036, 5.036, 3.561], [5.036, 0.0, 3.561], [0.005, 3.778, 4.445], [2.516, 1.26, 4.448], [2.504, 6.291, 4.445], [2.511, 3.778, 4.45], [5.043, 1.258, 4.448], [0.001, 6.295, 4.447], [3.777, 3.78, 5.3], [3.765, 6.295, 5.302], [3.779, 1.252, 5.305], [1.262, 1.267, 5.378], [1.255, 3.779, 5.371], [1.254, 6.297, 5.378], [3.793, 2.519, 6.131], [3.764, 7.525, 6.168], [3.768, 5.061, 6.169], [1.253, 5.013, 6.287], [1.259, 0.027, 6.286], [1.259, 2.53, 6.302], [2.605, 2.518, 7.092], [4.969, 7.548, 7.121], [4.968, 5.038, 7.134], [2.561, 5.026, 7.156], [2.563, 0.002, 7.161], [4.946, 2.52, 7.161], [2.965, 1.286, 7.913], [2.963, 3.75, 7.919], [4.55, 1.244, 7.928], [4.544, 3.79, 7.951], [4.986, 6.297, 7.98], [2.599, 6.289, 8.009], [2.099, 2.496, 9.269], [1.305, 6.268, 9.395], [3.828, 6.311, 9.455], [0.268, 0.902, 10.031], [0.35, 4.104, 10.069], [3.099, 2.118, 11.485], [2.632, 6.036, 11.582], [4.108, 4.183, 12.494], [1.684, 0.455, 12.73], [0.24, 6.15, 13.723], [0.502, 2.41, 13.75], [2.757, 3.94, 14.701], [3.08, 0.157, 14.809], [4.18, 2.157, 15.93], [1.642, 5.905, 15.907], [0.245, 4.133, 17.089], [0.489, 0.292, 17.09], [2.77, 1.892, 18.078], [3.016, 5.642, 18.096]]}, "structure_relaxed_in_r2scan": {"lattice_angstrom": [[5.035, 0.0, 0.0], [0.0, 7.553, 0.0], [-0.959, -3.001, 31.252]], "species": ["Ni", "Ni", "Sb", "Sb", "Sb", "Sb", "Ni", "Ni", "C", "C", "C", "C", "C", "C", "C", "C", "C", "C", "C", "C", "C", "C", "C", "C", "C", "C", "C", "C", "C", "C", "C", "C", "C", "C", "C", "C", "C", "C", "C", "C", "C", "C", "C", "C", "C", "C", "C", "C", "C", "C", "C", "C", "C", "C", "C", "C", "C", "C", "C", "C", "C", "C", "C", "C", "C", "C", "C", "C", "C", "C", "C", "C", "C", "C", "C", "C", "C", "C", "C", "C", "C", "C", "C", "C", "C", "C", "C", "C", "C", "C", "C", "C", "C", "C", "C", "C", "C", "C", "C", "C", "C", "C", "C", "C", "C", "C", "C", "C", "C", "C", "C", "C", "C", "C", "C", "C", "C", "C", "C", "C", "C", "C", "Ni", "Ni", "Ni", "Sb", "Sb", "Sb", "Sb", "Ni", "Ni", "Sb", "Sb", "Sb", "Sb", "Ni", "Ni", "Sb", "Sb", "Sb", "Sb"], "cartesian_positions_angstrom": [[2.564, 6.934, -11.947], [5.006, 3.062, -11.942], [1.162, 5.06, -11.245], [1.293, 1.244, -10.81], [3.739, 3.328, -9.563], [3.8, 6.722, -9.554], [1.275, 3.364, -9.469], [1.229, 6.708, -9.438], [1.259, 5.044, -8.138], [3.773, 5.029, -8.099], [1.266, 2.111, -7.908], [1.26, 0.416, -7.906], [3.772, 0.469, -7.856], [3.783, 2.052, -7.855], [2.502, 5.026, -7.26], [0.012, 5.032, -7.261], [2.512, 2.414, -7.072], [2.506, 0.101, -7.076], [0.016, 2.414, -7.078], [0.011, 0.107, -7.08], [2.516, 6.313, -6.305], [5.036, 3.754, -6.298], [2.514, 3.753, -6.297], [0.003, 6.319, -6.303], [2.512, 1.254, -6.093], [0.012, 1.261, -6.094], [1.258, 3.776, -5.385], [3.774, 3.781, -5.387], [3.776, 6.292, -5.392], [1.261, 6.292, -5.39], [3.78, 1.26, -5.263], [1.262, 1.258, -5.256], [1.258, 5.037, -4.476], [3.777, 5.038, -4.476], [3.777, 2.53, -4.438], [1.259, 7.538, -4.436], [3.777, 7.542, -4.441], [1.258, 2.529, -4.434], [2.518, 0.0, -3.561], [2.518, 2.518, -3.561], [2.518, 5.036, -3.561], [0.0, 0.0, -3.561], [0.0, 2.518, -3.561], [0.0, 5.036, -3.561], [2.518, 1.259, -2.67], [2.518, 3.777, -2.67], [2.518, 6.294, -2.67], [0.0, 1.259, -2.67], [0.0, 3.777, -2.67], [5.036, 6.294, -2.67], [3.777, 6.294, -1.78], [3.777, 1.259, -1.78], [3.777, 3.777, -1.78], [1.259, 6.294, -1.78], [1.259, 1.259, -1.78], [1.259, 3.777, -1.78], [3.777, 7.553, -0.89], [3.777, 2.518, -0.89], [3.777, 5.036, -0.89], [1.259, 7.553, -0.89], [1.259, 2.518, -0.89], [1.259, 5.036, -0.89], [0.0, 5.036, 0.0], [0.0, 0.0, 0.0], [0.0, 2.518, 0.0], [2.518, 5.036, 0.0], [2.518, 0.0, 0.0], [2.518, 2.518, 0.0], [0.0, 6.294, 0.89], [0.0, 1.259, 0.89], [0.0, 3.777, 0.89], [2.518, 6.294, 0.89], [2.518, 1.259, 0.89], [2.518, 3.777, 0.89], [1.259, 3.777, 1.78], [1.259, 6.294, 1.78], [1.259, 1.259, 1.78], [3.777, 3.777, 1.78], [3.777, 6.294, 1.78], [3.777, 1.259, 1.78], [1.259, 5.036, 2.67], [1.259, 7.553, 2.67], [1.259, 2.518, 2.67], [3.777, 5.036, 2.67], [3.777, 7.553, 2.67], [3.777, 2.518, 2.67], [2.518, 2.518, 3.561], [2.518, 5.036, 3.561], [2.518, 0.0, 3.561], [5.036, 2.518, 3.561], [5.036, 5.036, 3.561], [5.036, 0.0, 3.561], [0.008, 3.78, 4.451], [2.517, 1.26, 4.455], [2.511, 6.293, 4.448], [2.515, 3.777, 4.449], [5.053, 1.255, 4.449], [0.01, 6.293, 4.455], [3.78, 3.783, 5.308], [3.771, 6.292, 5.308], [3.79, 1.249, 5.309], [1.262, 1.266, 5.385], [1.261, 3.777, 5.377], [1.265, 6.292, 5.386], [3.807, 2.519, 6.14], [3.779, 7.52, 6.184], [3.783, 5.06, 6.182], [1.266, 5.005, 6.298], [1.268, 0.028, 6.292], [1.264, 2.526, 6.313], [2.613, 2.518, 7.093], [4.993, 7.548, 7.138], [4.987, 5.043, 7.143], [2.571, 5.033, 7.166], [2.568, -0.002, 7.167], [4.962, 2.517, 7.173], [2.975, 1.272, 7.936], [2.973, 3.754, 7.93], [4.563, 1.243, 7.942], [4.564, 3.793, 7.958], [5.01, 6.296, 7.979], [2.591, 6.29, 8.001], [2.112, 2.501, 9.247], [1.33, 6.272, 9.402], [3.837, 6.343, 9.462], [0.264, 0.873, 10.072], [0.359, 4.124, 10.086], [3.108, 2.215, 11.457], [2.624, 6.08, 11.579], [4.096, 4.256, 12.534], [1.634, 0.547, 12.666], [0.234, 6.242, 13.743], [0.47, 2.477, 13.775], [2.735, 4.015, 14.708], [3.016, 0.234, 14.764], [4.128, 2.211, 15.924], [1.613, 5.977, 15.908], [0.194, 4.197, 17.106], [0.443, 0.338, 17.091], [2.728, 1.942, 18.045], [2.951, 5.698, 18.101]]}}, {"contact_face": "(010)", "contact_strains_percent": [-2.4, -3.0], "area_angstrom2": 38.0, "formula": "C120Ni11Sb16", "electron_barrier_eV": 4.42, "hole_barrier_eV": 0.87, "interface_energy_J_per_m2": 4.53, "rough_electron_barriers_at_the_semiconductors_upper_and_lower_faces_from_the_field_in_its_middle_eV": [4.28, 4.57], "k_mesh": [6, 4, 1], "largest_force_eV_per_angstrom": 0.255, "relaxation_settled": true, "thickest_mixed_layer_angstrom": 0.0, "contact_atoms": 27, "contact_atoms_over_3.6_angstrom_from_the_semiconductors": 16, "structure_from_the_learned_potential": {"lattice_angstrom": [[5.035, 0.0, 0.0], [0.0, 7.553, 0.0], [-0.442, -0.004, 32.006]], "species": ["Ni", "Ni", "Sb", "Sb", "Sb", "Sb", "Ni", "Ni", "Ni", "C", "C", "C", "C", "C", "C", "C", "C", "C", "C", "C", "C", "C", "C", "C", "C", "C", "C", "C", "C", "C", "C", "C", "C", "C", "C", "C", "C", "C", "C", "C", "C", "C", "C", "C", "C", "C", "C", "C", "C", "C", "C", "C", "C", "C", "C", "C", "C", "C", "C", "C", "C", "C", "C", "C", "C", "C", "C", "C", "C", "C", "C", "C", "C", "C", "C", "C", "C", "C", "C", "C", "C", "C", "C", "C", "C", "C", "C", "C", "C", "C", "C", "C", "C", "C", "C", "C", "C", "C", "C", "C", "C", "C", "C", "C", "C", "C", "C", "C", "C", "C", "C", "C", "C", "C", "C", "C", "C", "C", "C", "C", "C", "C", "C", "C", "C", "C", "C", "C", "C", "Ni", "Ni", "Sb", "Sb", "Sb", "Sb", "Ni", "Ni", "Sb", "Sb", "Sb", "Sb", "Ni", "Ni", "Sb", "Sb", "Sb", "Sb"], "cartesian_positions_angstrom": [[3.551, 6.932, -11.472], [3.552, 3.161, -11.473], [4.999, 1.269, -10.691], [4.995, 5.046, -10.586], [2.315, 7.176, -9.079], [2.312, 2.902, -9.083], [4.866, 7.047, -9.001], [4.863, 3.043, -8.997], [1.226, 5.04, -8.384], [4.573, 7.531, -7.077], [4.571, 2.541, -7.078], [2.912, 5.042, -7.051], [4.6, 5.037, -7.058], [2.989, 7.554, -7.014], [2.983, 2.529, -7.013], [4.95, 1.259, -6.294], [2.607, 1.263, -6.251], [4.935, 3.784, -6.248], [4.937, 6.293, -6.245], [2.612, 3.791, -6.224], [2.616, 6.296, -6.225], [1.26, 1.26, -5.438], [1.259, 6.297, -5.424], [1.253, 3.776, -5.428], [3.784, 1.26, -5.262], [3.779, 3.786, -5.242], [3.779, 6.295, -5.24], [1.254, 0.001, -4.503], [1.258, 2.522, -4.504], [1.254, 5.036, -4.503], [3.779, 2.518, -4.403], [3.779, 0.006, -4.401], [3.778, 5.039, -4.398], [2.518, 0.0, -3.561], [2.518, 2.518, -3.561], [2.518, 5.036, -3.561], [0.0, 0.0, -3.561], [0.0, 2.518, -3.561], [0.0, 5.036, -3.561], [2.518, 1.259, -2.67], [2.518, 3.777, -2.67], [2.518, 6.294, -2.67], [0.0, 1.259, -2.67], [0.0, 3.777, -2.67], [5.036, 6.294, -2.67], [3.777, 6.294, -1.78], [3.777, 1.259, -1.78], [3.777, 3.777, -1.78], [1.259, 6.294, -1.78], [1.259, 1.259, -1.78], [1.259, 3.777, -1.78], [3.777, 7.553, -0.89], [3.777, 2.518, -0.89], [3.777, 5.036, -0.89], [1.259, 7.553, -0.89], [1.259, 2.518, -0.89], [1.259, 5.036, -0.89], [0.0, 5.036, 0.0], [0.0, 0.0, 0.0], [0.0, 2.518, 0.0], [2.518, 5.036, 0.0], [2.518, 0.0, 0.0], [2.518, 2.518, 0.0], [0.0, 6.294, 0.89], [0.0, 1.259, 0.89], [0.0, 3.777, 0.89], [2.518, 6.294, 0.89], [2.518, 1.259, 0.89], [2.518, 3.777, 0.89], [1.259, 3.777, 1.78], [1.259, 6.294, 1.78], [1.259, 1.259, 1.78], [3.777, 3.777, 1.78], [3.777, 6.294, 1.78], [3.777, 1.259, 1.78], [1.259, 5.036, 2.67], [1.259, 7.553, 2.67], [1.259, 2.518, 2.67], [3.777, 5.036, 2.67], [3.777, 7.553, 2.67], [3.777, 2.518, 2.67], [2.518, 2.518, 3.561], [2.518, 5.036, 3.561], [2.518, 0.0, 3.561], [5.036, 2.518, 3.561], [5.036, 5.036, 3.561], [5.036, 0.0, 3.561], [0.002, 3.776, 4.439], [-0.002, 1.26, 4.444], [5.031, 6.294, 4.441], [2.517, 1.258, 4.453], [2.514, 3.777, 4.454], [2.521, 6.294, 4.455], [3.792, 1.259, 5.343], [1.241, 3.78, 5.341], [3.793, 3.781, 5.335], [1.24, 6.295, 5.336], [3.792, 6.29, 5.346], [1.243, 1.257, 5.336], [1.239, 2.517, 6.221], [3.793, 2.528, 6.224], [1.242, 7.552, 6.227], [3.795, -0.006, 6.226], [3.786, 5.032, 6.227], [1.235, 5.038, 6.226], [2.518, 2.519, 7.051], [2.522, 7.55, 7.053], [2.506, 5.034, 7.06], [-0.002, 2.519, 7.17], [-0.004, 7.548, 7.172], [5.026, 5.035, 7.17], [2.532, 1.258, 7.893], [2.509, 6.298, 7.91], [2.507, 3.772, 7.907], [-0.008, 1.258, 8.089], [-0.011, 6.291, 8.106], [-0.007, 3.777, 8.104], [1.345, 1.261, 8.871], [3.664, 3.782, 8.895], [3.663, 6.284, 8.9], [3.679, 1.261, 8.928], [1.339, 6.299, 8.938], [1.342, 3.775, 8.94], [1.719, 2.494, 9.693], [1.715, 0.026, 9.692], [3.277, 7.538, 9.7], [3.28, 2.533, 9.708], [3.367, 5.031, 9.719], [1.712, 5.038, 9.749], [0.894, 1.262, 11.043], [0.18, 5.039, 11.092], [4.221, 7.169, 11.708], [4.224, 2.908, 11.712], [1.692, 5.042, 13.084], [1.756, 1.267, 13.279], [3.148, 3.164, 14.043], [3.146, 6.921, 14.043], [4.538, 1.266, 15.03], [4.598, 5.044, 14.962], [2.06, 6.921, 16.356], [2.059, 3.164, 16.356], [0.633, 1.266, 17.292], [0.635, 5.043, 17.293], [4.236, 6.922, 18.21], [4.236, 3.164, 18.209], [1.751, 1.268, 19.558], [1.708, 5.043, 19.609]]}, "structure_relaxed_in_r2scan": {"lattice_angstrom": [[5.035, 0.0, 0.0], [0.0, 7.553, 0.0], [-0.477, -0.004, 31.917]], "species": ["Ni", "Ni", "Sb", "Sb", "Sb", "Sb", "Ni", "Ni", "Ni", "C", "C", "C", "C", "C", "C", "C", "C", "C", "C", "C", "C", "C", "C", "C", "C", "C", "C", "C", "C", "C", "C", "C", "C", "C", "C", "C", "C", "C", "C", "C", "C", "C", "C", "C", "C", "C", "C", "C", "C", "C", "C", "C", "C", "C", "C", "C", "C", "C", "C", "C", "C", "C", "C", "C", "C", "C", "C", "C", "C", "C", "C", "C", "C", "C", "C", "C", "C", "C", "C", "C", "C", "C", "C", "C", "C", "C", "C", "C", "C", "C", "C", "C", "C", "C", "C", "C", "C", "C", "C", "C", "C", "C", "C", "C", "C", "C", "C", "C", "C", "C", "C", "C", "C", "C", "C", "C", "C", "C", "C", "C", "C", "C", "C", "C", "C", "C", "C", "C", "C", "Ni", "Ni", "Sb", "Sb", "Sb", "Sb", "Ni", "Ni", "Sb", "Sb", "Sb", "Sb", "Ni", "Ni", "Sb", "Sb", "Sb", "Sb"], "cartesian_positions_angstrom": [[3.577, 6.946, -11.432], [3.577, 3.132, -11.432], [5.006, 1.263, -10.531], [5.034, 5.039, -10.602], [2.322, 7.247, -9.085], [2.321, 2.83, -9.084], [4.876, 6.924, -8.957], [4.875, 3.155, -8.953], [1.271, 5.039, -8.333], [4.577, 7.531, -7.076], [4.576, 2.54, -7.077], [2.912, 5.036, -7.064], [4.619, 5.036, -7.081], [2.968, 7.547, -7.012], [2.967, 2.529, -7.011], [4.96, 1.26, -6.304], [2.599, 1.26, -6.25], [4.941, 3.779, -6.239], [4.942, 6.292, -6.238], [2.601, 3.786, -6.223], [2.603, 6.288, -6.225], [1.256, 1.256, -5.446], [1.255, 6.293, -5.421], [1.254, 3.776, -5.42], [3.787, 1.259, -5.269], [3.778, 3.787, -5.239], [3.778, 6.284, -5.24], [1.255, 0.001, -4.505], [1.253, 2.513, -4.505], [1.254, 5.035, -4.496], [3.781, 2.517, -4.408], [3.781, 0.001, -4.408], [3.777, 5.035, -4.393], [2.518, 0.0, -3.561], [2.518, 2.518, -3.561], [2.518, 5.036, -3.561], [0.0, 0.0, -3.561], [0.0, 2.518, -3.561], [0.0, 5.036, -3.561], [2.518, 1.259, -2.67], [2.518, 3.777, -2.67], [2.518, 6.294, -2.67], [0.0, 1.259, -2.67], [0.0, 3.777, -2.67], [5.036, 6.294, -2.67], [3.777, 6.294, -1.78], [3.777, 1.259, -1.78], [3.777, 3.777, -1.78], [1.259, 6.294, -1.78], [1.259, 1.259, -1.78], [1.259, 3.777, -1.78], [3.777, 7.553, -0.89], [3.777, 2.518, -0.89], [3.777, 5.036, -0.89], [1.259, 7.553, -0.89], [1.259, 2.518, -0.89], [1.259, 5.036, -0.89], [0.0, 5.036, 0.0], [0.0, 0.0, 0.0], [0.0, 2.518, 0.0], [2.518, 5.036, 0.0], [2.518, 0.0, 0.0], [2.518, 2.518, 0.0], [0.0, 6.294, 0.89], [0.0, 1.259, 0.89], [0.0, 3.777, 0.89], [2.518, 6.294, 0.89], [2.518, 1.259, 0.89], [2.518, 3.777, 0.89], [1.259, 3.777, 1.78], [1.259, 6.294, 1.78], [1.259, 1.259, 1.78], [3.777, 3.777, 1.78], [3.777, 6.294, 1.78], [3.777, 1.259, 1.78], [1.259, 5.036, 2.67], [1.259, 7.553, 2.67], [1.259, 2.518, 2.67], [3.777, 5.036, 2.67], [3.777, 7.553, 2.67], [3.777, 2.518, 2.67], [2.518, 2.518, 3.561], [2.518, 5.036, 3.561], [2.518, 0.0, 3.561], [5.036, 2.518, 3.561], [5.036, 5.036, 3.561], [5.036, 0.0, 3.561], [-0.002, 3.778, 4.447], [-0.003, 1.259, 4.447], [5.032, 6.293, 4.448], [2.514, 1.259, 4.458], [2.517, 3.778, 4.461], [2.518, 6.292, 4.462], [3.788, 1.258, 5.342], [1.24, 3.775, 5.344], [3.792, 3.776, 5.347], [1.24, 6.292, 5.345], [3.792, 6.292, 5.35], [1.241, 1.258, 5.343], [1.244, 2.517, 6.236], [3.791, 2.52, 6.231], [1.244, 7.551, 6.234], [3.794, -0.003, 6.232], [3.787, 5.033, 6.242], [1.239, 5.033, 6.238], [2.521, 2.521, 7.072], [2.522, 7.549, 7.069], [2.504, 5.033, 7.082], [-0.004, 2.52, 7.182], [-0.001, 7.548, 7.182], [5.033, 5.034, 7.193], [2.542, 1.258, 7.9], [2.518, 6.291, 7.929], [2.513, 3.779, 7.934], [0.005, 1.257, 8.097], [-0.005, 6.297, 8.121], [-0.005, 3.772, 8.122], [1.364, 1.258, 8.854], [3.679, 3.781, 8.923], [3.68, 6.29, 8.922], [3.697, 1.257, 8.938], [1.338, 6.299, 8.959], [1.334, 3.769, 8.964], [1.719, 2.482, 9.711], [1.717, 0.032, 9.71], [3.295, 7.545, 9.727], [3.296, 2.523, 9.726], [3.389, 5.036, 9.752], [1.69, 5.034, 9.771], [0.909, 1.258, 11.049], [0.12, 5.035, 11.038], [4.192, 7.194, 11.757], [4.192, 2.875, 11.757], [1.68, 5.035, 13.024], [1.736, 1.258, 13.298], [3.099, 3.166, 14.058], [3.099, 6.904, 14.059], [4.478, 1.258, 15.056], [4.577, 5.035, 14.924], [2.034, 6.911, 16.354], [2.034, 3.159, 16.354], [0.618, 1.258, 17.265], [0.605, 5.035, 17.234], [4.234, 6.914, 18.179], [4.234, 3.156, 18.179], [1.716, 1.258, 19.527], [1.715, 5.035, 19.552]]}}], "notes_on_the_results": {"notes": ["the search could add or remove atoms at the chemical potentials given, as if from a reservoir, and the interface energy includes what that gained; had the two crystals been their only source, with pure elements left over, the same cells would give 4.55 J/m², or less if those elements reacted in turn"]}, "run_times": ["structure search with the learned potential PET-MAD, 2 runs (141 to 147 atoms): 1,126 to 1,228 s each on 16 vCPUs (AMD EPYC).", "r²SCAN relaxation in our DFT code, 2 runs (141 to 147 atoms): 109 to 668 s each on 16 vCPUs (AMD EPYC, Intel Xeon).", "r²SCAN single point in our DFT code (141 atoms): 575 s on 16 vCPUs (Intel Xeon).", "r²SCAN single point in our DFT code (147 atoms): 80 s on 16 vCPUs (AMD EPYC)."]}